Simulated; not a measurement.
{"formula": "Hf3Ni", "space_group": "Cmcm", "property": "plasma frequency and Fermi velocity", "method": {"name": "r²SCAN", "program": "The DFT code and BoltzTraP2 26.3.1", "known_error": "In our tests on 28 metals, its plasma frequencies missed the measured ones by 13% in the median and were mostly too high, most of all in the magnets Fe and FeSn, at 1.7 and 2.6 times the measured."}, "notes": ["BoltzTraP2 interpolated the bands from 648 irreducible k-points. The sums over the Fermi surface are at 300 K, without spin–orbit coupling. The plasma frequency is Drude's, unscreened. All electrons are taken to have one mean free path λ, which isn't calculated. Correlations that make electrons heavier are left out."], "structure": {"cell": {"a": 3.198, "b": 10.781, "c": 8.895}, "sites": [["Hf", "4c", 0, 0.075, 0.25], ["Hf", "8f", 0, 0.3672, 0.0542], ["Ni", "4c", 0, 0.7703, 0.25]], "relaxed_in": "r²SCAN", "starting_structure": "a calculated one from the Alexandria database"}, "values": {"plasma_frequency_eV": 2.57, "rms_fermi_velocity_1e5_m_per_s": 2.09, "resistivity_times_mean_free_path_1e-16_ohm_m2": 16.7, "lowest_plasma_frequency_eV": 2.19, "highest_plasma_frequency_eV": 3.18, "resistivity_times_mean_free_path_along_best_axis_1e-16_ohm_m2": 11.6, "resistivity_times_mean_free_path_along_worst_axis_1e-16_ohm_m2": 21.8}, "ground_state": {"method": "r²SCAN", "program": "dft", "energy_above_hull_meV_per_atom": 15, "magnetic_order": "none"}, "notes_on_the_results": {"notes": ["The plasma frequency is 3.18 eV along a, 2.22 along c and 2.19 along b, with a root mean square of 2.57. On their own k-mesh, these sums have 1.11 states per eV and atom at the Fermi level.", "The resistivity times λ is 11.6 × 10⁻¹⁶ Ω m² along a, 20.8 along b and 21.8 along c, with a harmonic mean of 16.7."]}, "run_times": {"this_property": ["r²SCAN single point with band energies (8 atoms, 288 k-points, bands at 114 k-points): 32 s on 4 vCPUs (AMD EPYC).", "r²SCAN single point with band energies, 4 runs (8 atoms, 288 k-points): from 18 s (bands at 258 k-points) to 26 s (bands at 648 k-points) on 16 vCPUs (AMD EPYC), summing to 86 s.", "BoltzTraP2, band interpolation and Boltzmann transport, 3 runs (8 atoms, 8 bands): from 4 s (114 irreducible k-points) to 5 s (648 irreducible k-points) on 4 vCPUs (Intel Xeon), summing to 13 s.", "Together these used 26 vCPU-minutes."]}}